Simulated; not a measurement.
{"formula": "CaSi2", "space_group": "P-3m1", "property": "electric field gradients and quadrupole couplings", "method": {"name": "r²SCAN", "program": "dft", "known_error": "In our tests on 74 crystals, 83 quadrupole couplings of various elements lay typically 10% from the measured ones, and within 25% four times in five, though small ones can be far off."}, "notes": ["The gradients are for atoms at rest. Vzz is the tensor's principal value of largest size. A coupling is the size of eQVzz/h, for the isotope's tabulated quadrupole moment Q (Stone, IAEA, INDC(NDS)-0833, 2021).", "The remaining notes are on the crystal's structure and ground state.", "A real form can lie above another if it is made at high pressure or temperature. DFT can also misrank two forms, as r²SCAN puts rutile above anatase, and hcp Co above bcc."], "caution": "Some of these results are doubtful; see the notes after them.", "structure": {"cell": {"a": 3.882, "c": 4.921}, "sites": [["Ca", "1a", 0, 0, 0], ["Si", "2d", "1/3", "2/3", 0.4149]], "relaxed_in": "r²SCAN", "starting_structure": "a calculated one from the Materials Project"}, "values": {"sites": {"Ca": {"Vzz_1e21_V_per_m2": 1.26, "asymmetry": 0.0, "Vzz_axis": "along c", "isotope": "43Ca", "quadrupole_coupling_size_MHz": 1.24, "highest_NQR_line_MHz": 0.266}, "Si": {"Vzz_1e21_V_per_m2": -2.08, "asymmetry": 0.0}}}, "ground_state": {"method": "r²SCAN", "program": "dft", "energy_above_hull_meV_per_atom": 20, "magnetic_order": "none"}, "notes_on_the_results": {"notes": ["At Si, a coarser mesh of k-points may change the gradient by up to a quarter, or by 0.04 × 10²¹ V/m² where it is small.", "The remaining notes are on the crystal's structure and ground state.", "The crystal lies 20 meV per atom above another structure of this formula, one from the Materials Project in space group R-3m."]}, "run_times": {"this_property": ["r²SCAN single point with electric field gradients (3 atoms, 18,432 k-points): 5 s on 16 vCPUs (AMD EPYC).", "r²SCAN single point with electric field gradients (3 atoms, 6,174 k-points): 11 s on 4 vCPUs (AMD EPYC).", "Together these used 2.1 vCPU-minutes."]}}